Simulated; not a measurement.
{"formula": "KNaFe2Cl8", "space_group": "C2/m", "property": "effective masses", "method": {"name": "r²SCAN+U+rVV10 without spin–orbit coupling or phonons, as the bare bands' conductivity masses, averaged over each edge's carriers at 300 K", "program": "The DFT code and BoltzTraP2 26.3.1"}, "notes": ["A carrier's mass is the harmonic mean over directions.", "The distance to the next band is the least at one k-point, among the states within 0.1 eV of the edge.", "The masses are averaged over magnetic domains.", "The moments are held in their order, which a real crystal may have lost at 300 K. Another order, even of nearly the same energy, can halve or double a heavy mass.", "Values are capped at 50 mₑ. A heavier mass is only rough, and the interpolation's noise can make it far too light.", "These masses can depend strongly on the U, and with the same U two codes differed by a quarter in one of our tests. Real carriers in such a crystal may hop as small polarons, which are left out.", "The remaining notes are on the crystal's structure and ground state.", "In our tests on five chlorides and bromides, the gap in r²SCAN with a U was up to 1.5 eV too narrow.", "r²SCAN+U+rVV10 can choose the wrong magnetic order, or give one to a crystal that really has none."], "caution": "Some of these results are doubtful; see the notes after them.", "values": {"electron_mass_mₑ": "over 50", "electron_masses_by_direction_mₑ": {"at 12° from the normal to the bc plane": "over 50", "along b": "over 50", "at 12° from c": "over 50"}, "electron_density_of_states_mass_mₑ": 23, "effective_density_of_conduction_states_at_300_K_per_cm3": 2.7e+21, "distance_to_the_next_conduction_band_of_its_spin_eV": 0.0, "hole_mass_mₑ": 6.8, "hole_masses_by_direction_mₑ": {"along b": 3.9, "normal to the bc plane": 6.9, "along c": 25}, "hole_density_of_states_mass_mₑ": 6.5, "effective_density_of_valence_states_at_300_K_per_cm3": 4.1e+20, "distance_to_the_next_valence_band_of_its_spin_eV": 0.0}, "structure": {"cell": {"a": 10.184, "b": 7.331, "c": 9.183, "beta": 96.62}, "sites": [["K", "2a", 0, 0, 0], ["Na", "2c", 0, 0, 0.5], ["Fe", "4i", 0.4003, 0, 0.7275], ["Cl", "4i", 0.2692, 0, 0.5205], ["Cl", "4i", 0.3068, 0, 0.9319], ["Cl", "8j", -0.027, 0.2523, 0.271]], "relaxed_in": "r²SCAN+U+rVV10 (U = 2.5 eV on Fe)", "starting_structure": "a calculated one from the Alexandria database"}, "ground_state": {"method": "r²SCAN+U+rVV10", "program": "dft", "energy_above_hull_meV_per_atom": 25, "magnetic_order": "antiferromagnetic"}, "notes_on_the_results": {"notes": ["Electrons: 55 mₑ at 12° from the normal to the bc plane, 85 along b and 110 at 12° from c, with a harmonic mean of 76. Their density-of-states mass, with all bands and valleys, is 22.5 mₑ. At the edge's own wavevector, the next band of its spin lies 0.03 eV higher. Among the states within 0.1 eV of the edge, that vertical distance falls to zero.", "The magnetic cell is twice as large as the crystal's primitive cell. That folds the bands, so the next band can be the same one, brought from another wavevector."], "on_the_method": {"known_error": "We have no test on magnets or on bands as narrow as its electrons' and holes', whose masses depend strongly on the functional and the U, and whose real carriers often hop as small polarons."}}, "run_times": {"this_property": ["r²SCAN+U+rVV10 single point with band energies, 4 runs (24 atoms, 64 k-points, spin-polarised): from 58 s (bands at 50 k-points) to 3.6 min (bands at 320 k-points) on 16 vCPUs (Intel Xeon), summing to 8.3 min.", "BoltzTraP2, band interpolation and Boltzmann transport (24 atoms, 42 bands, 295 irreducible k-points): 6 s on 4 vCPUs (AMD EPYC).", "Together these used 2.2 vCPU-hours."]}}